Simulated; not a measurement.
{"series": "The Σ21 (4-21)[11-2] symmetric tilt boundary in rock salt crystals", "what_changes": "the crystal", "about": "These values are gathered from the members' own records, and the series may have further members that aren't given here. A pair of members is compared in the methods that have both. The methods disagree on it if two put it in opposite orders, each by more than any stated margin, and it's otherwise too close to tell if one is within that margin. Signs are counted likewise. A percentage is null where the mean size is within the margin. Agreement between methods doesn't show that they're right.", "quantities": [{"quantity": "the boundary's energy, in J/m²", "methods_and_checks": [{"for": ["HfN", "TiC", "TiN", "ZrN"], "about": "DFT at 0 K in the DFT code, on the lowest form that a search with potentials found, but for any that was set aside. r²SCAN relaxed it, and PBEsol and RPBE are single points, scaled to their own bulk volumes. The boundary has the crystal's own composition. The parted faces keep the boundary's repeat, with no larger reconstruction, and may keep part of the boundary. A larger repeat or a further search may find a weaker cut. Our energies of conducting compounds' boundaries have no lab check, as we found no usable measurement."}, {"for": ["MgO"], "about": "DFT at 0 K in the DFT code, on the lowest form that a search with potentials found, but for any that was set aside. r²SCAN relaxed it, and HSE06 and PBEsol are single points, scaled to their own bulk volumes. The boundary has the crystal's own composition. The parted faces keep the boundary's repeat, or a small multiple of it, with no larger reconstruction, and may keep part of the boundary. A larger repeat or a further search may find a weaker cut. Too few measurements could be compared to pass or fail our energies of oxides' boundaries. The mean error of r²SCAN was 0.83 J/m² for 2 loosely measured polycrystals, MgO and Al₂O₃ (45% of their size). Two or three ordered boundaries stood for each."}, {"for": ["TaC"], "about": "DFT at 0 K in the DFT code, on the lowest form that a search with potentials found, but for any that was set aside. r²SCAN relaxed it, and PBEsol and RPBE are single points, scaled to their own bulk volumes. The boundary has the crystal's own composition. The parted faces keep the boundary's repeat, or a small multiple of it, with no larger reconstruction, and may keep part of the boundary. A larger repeat or a further search may find a weaker cut. Our energies of conducting compounds' boundaries have no lab check, as we found no usable measurement."}], "members": [{"member": "HfN", "r²SCAN": 1.758, "PBEsol": 2.119, "RPBE": 1.538}, {"member": "MgO", "r²SCAN": 2.379, "HSE06": 2.268, "PBEsol": 2.254}, {"member": "TaC", "r²SCAN": 2.604, "PBEsol": 2.723, "RPBE": 2.404}, {"member": "TiC", "r²SCAN": 2.598, "PBEsol": 2.566, "RPBE": 2.235}, {"member": "TiN", "r²SCAN": 2.403, "PBEsol": 2.569, "RPBE": 2.02}, {"member": "ZrN", "r²SCAN": 2.143, "PBEsol": 2.443, "RPBE": 1.92}], "agreement": {"margin": 0.02, "all methods": {"on_each_member's_sign": {"agree": 6, "disagree": 0}, "on_each_pair's_order": {"agree": 12, "disagree": 1, "too_close_to_tell": 2}}, "PBEsol against r²SCAN": {"on_each_member's_sign": {"agree": 6, "disagree": 0}, "on_each_pair's_order": {"agree": 12, "disagree": 1, "too_close_to_tell": 2}, "mean_difference": 0.132, "mean_absolute_difference_as_percent_of_the_mean_size": 7.9, "mean_absolute_difference_in_changes_between_members_as_percent_of_their_mean_size": 61.8}, "RPBE against r²SCAN": {"on_each_member's_sign": {"agree": 5, "disagree": 0}, "on_each_pair's_order": {"agree": 9, "disagree": 0, "too_close_to_tell": 1}, "mean_difference": -0.278, "mean_absolute_difference_as_percent_of_the_mean_size": 12.1, "mean_absolute_difference_in_changes_between_members_as_percent_of_their_mean_size": 23.7}}}, {"quantity": "the work of separation, in J/m²", "methods_and_checks": [{"for": ["HfN", "TiC", "TiN", "ZrN"], "about": "DFT at 0 K in the DFT code, on the lowest form that a search with potentials found, but for any that was set aside. r²SCAN relaxed it, and PBEsol and RPBE are single points, scaled to their own bulk volumes. The boundary has the crystal's own composition. The parted faces keep the boundary's repeat, with no larger reconstruction, and may keep part of the boundary. A larger repeat or a further search may find a weaker cut. Our energies of conducting compounds' boundaries have no lab check, as we found no usable measurement."}, {"for": ["MgO"], "about": "DFT at 0 K in the DFT code, on the lowest form that a search with potentials found, but for any that was set aside. r²SCAN relaxed it, and HSE06 and PBEsol are single points, scaled to their own bulk volumes. The boundary has the crystal's own composition. The parted faces keep the boundary's repeat, or a small multiple of it, with no larger reconstruction, and may keep part of the boundary. A larger repeat or a further search may find a weaker cut. Too few measurements could be compared to pass or fail our energies of oxides' boundaries. The mean error of r²SCAN was 0.83 J/m² for 2 loosely measured polycrystals, MgO and Al₂O₃ (45% of their size). Two or three ordered boundaries stood for each."}, {"for": ["TaC"], "about": "DFT at 0 K in the DFT code, on the lowest form that a search with potentials found, but for any that was set aside. r²SCAN relaxed it, and PBEsol and RPBE are single points, scaled to their own bulk volumes. The boundary has the crystal's own composition. The parted faces keep the boundary's repeat, or a small multiple of it, with no larger reconstruction, and may keep part of the boundary. A larger repeat or a further search may find a weaker cut. Our energies of conducting compounds' boundaries have no lab check, as we found no usable measurement."}], "members": [{"member": "HfN", "r²SCAN": 2.89, "PBEsol": 3.02, "RPBE": 2.24}, {"member": "MgO", "r²SCAN": 2.01, "HSE06": 1.84, "PBEsol": 1.87}, {"member": "TaC", "r²SCAN": 3.19, "PBEsol": 3.6, "RPBE": 2.59}, {"member": "TiC", "r²SCAN": 3.45, "PBEsol": 3.66, "RPBE": 2.71}, {"member": "TiN", "r²SCAN": 2.84, "PBEsol": 2.96, "RPBE": 2.11}, {"member": "ZrN", "r²SCAN": 2.62, "PBEsol": 2.75, "RPBE": 2.02}], "agreement": {"margin": 0.04, "all methods": {"on_each_member's_sign": {"agree": 6, "disagree": 0}, "on_each_pair's_order": {"agree": 15, "disagree": 0}}, "PBEsol against r²SCAN": {"on_each_member's_sign": {"agree": 6, "disagree": 0}, "on_each_pair's_order": {"agree": 15, "disagree": 0}, "mean_difference": 0.143, "mean_absolute_difference_as_percent_of_the_mean_size": 6.7, "mean_absolute_difference_in_changes_between_members_as_percent_of_their_mean_size": 33.7}, "RPBE against r²SCAN": {"on_each_member's_sign": {"agree": 5, "disagree": 0}, "on_each_pair's_order": {"agree": 10, "disagree": 0}, "mean_difference": -0.664, "mean_absolute_difference_as_percent_of_the_mean_size": 22.1, "mean_absolute_difference_in_changes_between_members_as_percent_of_their_mean_size": 20.4}}}, {"quantity": "the excess volume, in Å³/Å²", "methods_and_checks": [{"for": ["HfN", "TiC", "TiN", "ZrN"], "about": "DFT at 0 K in the DFT code, on the lowest form that a search with potentials found, but for any that was set aside. r²SCAN relaxed it, and PBEsol and RPBE are single points, scaled to their own bulk volumes. The boundary has the crystal's own composition. The parted faces keep the boundary's repeat, with no larger reconstruction, and may keep part of the boundary. A larger repeat or a further search may find a weaker cut. Our energies of conducting compounds' boundaries have no lab check, as we found no usable measurement."}, {"for": ["MgO"], "about": "DFT at 0 K in the DFT code, on the lowest form that a search with potentials found, but for any that was set aside. r²SCAN relaxed it, and HSE06 and PBEsol are single points, scaled to their own bulk volumes. The boundary has the crystal's own composition. The parted faces keep the boundary's repeat, or a small multiple of it, with no larger reconstruction, and may keep part of the boundary. A larger repeat or a further search may find a weaker cut. Too few measurements could be compared to pass or fail our energies of oxides' boundaries. The mean error of r²SCAN was 0.83 J/m² for 2 loosely measured polycrystals, MgO and Al₂O₃ (45% of their size). Two or three ordered boundaries stood for each."}, {"for": ["TaC"], "about": "DFT at 0 K in the DFT code, on the lowest form that a search with potentials found, but for any that was set aside. r²SCAN relaxed it, and PBEsol and RPBE are single points, scaled to their own bulk volumes. The boundary has the crystal's own composition. The parted faces keep the boundary's repeat, or a small multiple of it, with no larger reconstruction, and may keep part of the boundary. A larger repeat or a further search may find a weaker cut. Our energies of conducting compounds' boundaries have no lab check, as we found no usable measurement."}], "members": [{"member": "HfN", "r²SCAN": 0.65}, {"member": "MgO", "r²SCAN": 1.06}, {"member": "TaC", "r²SCAN": 0.45}, {"member": "TiC", "r²SCAN": 0.32}, {"member": "TiN", "r²SCAN": 0.6}, {"member": "ZrN", "r²SCAN": 0.64}]}]}